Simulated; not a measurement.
{"formula": "CePt2", "space_group": "Fd-3m", "property": "a structure, formation energy and energy above competing phases from up to four learned potentials", "method": {"name": "a look by learned potentials, starting from the crystal as relaxed in r²SCAN", "program": "UPET 0.3.1; MACE 0.3.16; ASE 3.30", "run_in": "the learned potential PET-OMATPES", "as_run": ["Learned potentials relaxed the crystal again, with its symmetry kept, so the structure and all values here come from their relaxations and not from DFT's. They give no moments and no gap. This is PET-OMATPES's structure."], "in_general": "Up to four learned potentials, and not DFT, relax the crystal, its elements and its likeliest competing phases: PET-MAD 1.6 and PET-OMATPES, which learned r²SCAN, and PET-OMat and MACE-MPA-0, which learned PBE. The first that suits it gives the values. None has dispersion or tells magnetic orders apart. For nine in ten dense, nonmagnetic crystals, volume was within 1% of r²SCAN's, and energy above competing phases within 25 meV per atom. ASE relaxes each structure, and our own scripts compare their energies. A gas is taken as a solid, with a fixed correction to r²SCAN's gas in the potentials that learned that functional."}, "notes": ["potential | learned from | space group | volume (Å³ per atom) | formation energy (eV per atom) | height above the lowest mixture (meV per atom) | height above the formula's lowest other listed structure (meV per atom)", "PET-MAD is left out, since it didn't learn Ce soundly.", "Fixed settings of the potentials' relaxations of a crystal and its competing phases, unless a run says otherwise: BFGS moves the atoms and the cell together, in steps of up to 0.15 Å, until the forces are under 0.003 eV/Å or ten energies in a row lie within 0.04 meV per atom. It stops after 300 steps, or fewer in a cell of over 20 atoms, and has then settled only if its energy moved by under 2 meV per atom in the last fifth of those steps."], "values": {"volume_in_a_learned_potential_at_its_own_relaxed_structure_in_Å³_per_atom": 19.08, "formation_energy_in_a_learned_potential_at_its_own_relaxed_structures_in_eV_per_atom": -1.108, "energy_above_competing_phases_in_a_learned_potential_at_its_own_relaxed_structures_in_meV_per_atom": 31}, "structure": {"origin_choice": 2, "cell": {"a": 7.761}, "sites": [["Ce", "8a", 0.125, 0.125, 0.125], ["Pt", "16d", 0.5, 0.5, 0.5]], "relaxed_in": "r²SCAN", "starting_structure": "a calculated one from the Materials Project"}, "notes_on_the_results": {"notes": ["Learned potentials relaxed the crystal again, with its symmetry kept, so the structure and all values here come from their relaxations and not from DFT's. They give no moments and no gap. This is PET-OMATPES's structure.", "Relaxed CePt₂: space group Fd-3m, 6 atoms in the primitive cell, 19.08 Å³ per atom, 15.38 g/cm³", "{\"group\": \"Fd-3m\", \"origin\": 2, \"cell\": {\"a\": 7.708}, \"sites\": [[\"Ce\", \"8a\", 0.125, 0.125, 0.125], [\"Pt\", \"16d\", 0.5, 0.5, 0.5]]}", "Neighbours: Ce has 12 Pt at 3.20 Å and 4 Ce at 3.34 Å. Pt has 6 Pt at 2.73 Å and 6 Ce at 3.20 Å [icosahedron].", "PET-OMATPES | r²SCAN | Fd-3m | 19.08 | −1.108 | 31 | 17", "PET-OMat | PBE | Fd-3m | 19.48 | −1.013 | 27 | 40", "MACE-MPA-0 | PBE | Fd-3m | 19.48 | −1.014 | 40 | 33", "Each potential's energies are on its own scale. It relaxed the elements too, and the listed phases that were likeliest to compete: 3 compounds of other formulas and 2 other structures of this formula. In PET-OMATPES the energy above these competing phases is 31 meV per atom, which is the height above the mixture.", "In each potential, the lowest mixture is 67% Ce₃Pt₅ (structure by analogy, space group P-62m) and 33% CePt₃ (from the Materials Project, space group Pm-3m), by atoms. In PET-OMATPES and PET-OMat, the formula's lowest other listed structure is CePt₂ (structure by analogy, space group I4/mmm). In MACE-MPA-0, it is CePt₂ (structure by analogy, space group Cmcm).", "Relaxing the crystal took 3 steps in PET-OMATPES, 0 steps in PET-OMat and one step in MACE-MPA-0."]}, "run_times": {"this_calculation": ["The learned potentials MACE-MPA-0, PET-OMat and PET-OMATPES, relaxation in each, 9 runs: from 12 s (1 atom) to 28 s (6 atoms) on 4 vCPUs, summing to 3.3 min.", "The learned potentials MACE-MPA-0, PET-MAD, PET-OMat and PET-OMATPES, relaxation in each (1 atom): 28 s on 4 vCPUs (AMD EPYC).", "Together these used 15 vCPU-minutes."]}}